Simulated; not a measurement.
{"formula": "TiO2", "space_group": "P4_2/mnm", "property": "electric field gradients and quadrupole couplings", "method": {"name": "r²SCAN", "program": "dft", "known_error": "In our tests on 74 crystals, 83 quadrupole couplings of various elements lay typically 10% from the measured ones, and within 25% four times in five, though small ones can be far off."}, "notes": ["The gradients are for atoms at rest. Vzz is the tensor's principal value of largest size. A coupling is the size of eQVzz/h, for the isotope's tabulated quadrupole moment Q (Stone, IAEA, INDC(NDS)-0833, 2021).", "The remaining notes are on the crystal's structure and ground state.", "A real form can lie above another if it is made at high pressure or temperature. DFT can also misrank two forms, as r²SCAN puts rutile above anatase, and hcp Co above bcc.", "The gap in r²SCAN is typically 20 to 30% too narrow, by our tests."], "caution": "Some of these results are doubtful; see the notes after them.", "values": {"sites": {"Ti": {"Vzz_1e21_V_per_m2": -2.24, "asymmetry": 0.34, "Vzz_axis": "along c", "isotope": "49Ti", "quadrupole_coupling_size_MHz": 13.4, "highest_NQR_line_MHz": 2.84}, "O": {"Vzz_1e21_V_per_m2": -2.6, "asymmetry": 0.93, "isotope": "17O", "quadrupole_coupling_size_MHz": 1.61, "highest_NQR_line_MHz": 0.431}}}, "structure": {"cell": {"a": 4.597, "c": 2.953}, "sites": [["Ti", "2a", 0, 0, 0], ["O", "4f", 0.3046, 0.3046, 0]], "relaxed_in": "r²SCAN", "starting_structure": "a measured one from the Crystallography Open Database"}, "measured": ["The measured quadrupole coupling of its Ti atoms is 13.8 MHz, for ⁴⁹Ti, at room temperature, by nuclear magnetic resonance, on a powder (Bastow, Zeitschrift für Naturforschung A, 2000).", "The measured asymmetry of the field gradient of its Ti atoms is 0.19, at room temperature, by nuclear magnetic resonance, on a powder (Bastow, Zeitschrift für Naturforschung A, 2000)."], "ground_state": {"method": "r²SCAN", "program": "dft", "energy_above_hull_meV_per_atom": 14, "magnetic_order": "none"}, "notes_on_the_results": {"notes": ["Where the asymmetry is near 1, Vzz's sign and axis say little.", "The remaining notes are on the crystal's structure and ground state.", "The crystal lies 14 meV per atom above another structure of this formula, a measured one (COD 7206075) in space group I4_1/amd."]}, "run_times": {"this_property": ["r²SCAN single point with electric field gradients (6 atoms, 576 k-points): 7 s on 4 vCPUs (Intel Xeon)."]}}